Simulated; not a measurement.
{"formula": "ZrCu9In2", "space_group": "R-3m", "property": "electric field gradients and quadrupole couplings", "method": {"name": "r²SCAN", "program": "dft", "known_error": "In our tests on 74 crystals, 83 quadrupole couplings of various elements lay typically 10% from the measured ones, and within 25% four times in five, though small ones can be far off."}, "notes": ["The gradients are for atoms at rest. Vzz is the tensor's principal value of largest size. A coupling is the size of eQVzz/h, for the isotope's tabulated quadrupole moment Q (Stone, IAEA, INDC(NDS)-0833, 2021). A site's number counts its element's sites in the structure's order.", "Spin–orbit coupling is left out, which can move the gradients at and beside In. In our tests it moved some heavy elements' by next to nothing, and Bi's in Bi₂Se₃ by over half."], "caution": "Some of these results are doubtful; see the notes after them.", "values": {"sites": {"Zr": {"Vzz_1e21_V_per_m2": 5.34, "asymmetry": 0.0, "isotope": "91Zr", "quadrupole_coupling_size_MHz": 22.7, "highest_NQR_line_MHz": 6.82}, "Cu1": {"Vzz_1e21_V_per_m2": -5.5, "asymmetry": 0.0, "Vzz_axis": "along c", "isotope": "63Cu", "quadrupole_coupling_size_MHz": 29.3, "highest_NQR_line_MHz": 14.6}, "Cu2": {"Vzz_1e21_V_per_m2": -4.74, "asymmetry": 0.0, "Vzz_axis": "along c", "isotope": "63Cu", "quadrupole_coupling_size_MHz": 25.2, "highest_NQR_line_MHz": 12.6}, "Cu3": {"Vzz_1e21_V_per_m2": -4.21, "asymmetry": 0.46, "Vzz_axis": "at 33° to its shortest bond (to Cu)", "isotope": "63Cu", "quadrupole_coupling_size_MHz": 22.4, "highest_NQR_line_MHz": 11.6}, "In": {"Vzz_1e21_V_per_m2": -1.68, "asymmetry": 0.0, "isotope": "115In", "quadrupole_coupling_size_MHz": 31.3, "highest_NQR_line_MHz": 5.22}}}, "structure": {"cell": {"a": 4.92, "c": 24.048}, "sites": [["Zr", "3a", 0, 0, 0], ["Cu", "3b", 0, 0, 0.5], ["Cu", "6c", 0, 0, 0.3338], ["Cu", "18h", 0.1651, 0.8349, 0.2502], ["In", "6c", 0, 0, 0.1386]], "relaxed_in": "r²SCAN", "starting_structure": "a calculated one from the Alexandria database"}, "ground_state": {"method": "r²SCAN", "program": "dft", "energy_above_hull_meV_per_atom": 27, "magnetic_order": "none"}, "notes_on_the_results": {"notes": ["By Löwdin's projections, Cu1's d orbitals hold 9.79 electrons, and dxy + dx²−y² − (dxz + dyz)/2 − dz² is −0.02, with z along the axis of Vzz; Cu2's d orbitals hold 9.72 electrons, and dxy + dx²−y² − (dxz + dyz)/2 − dz² is −0.02, with z along the axis of Vzz; Cu3's d orbitals hold 9.77 electrons, and dxy + dx²−y² − (dxz + dyz)/2 − dz² is 0.00, with z along the axis of Vzz. These counts move charge from anions to cations, so they compare only between sites with like neighbours, and to about 0.03 electron. A positive imbalance makes Vzz more positive, but uneven p orbitals, which aren't counted, often outweigh it.", "At Zr and In, a coarser mesh of k-points may change the gradient by up to a quarter, or by 0.04 × 10²¹ V/m² where it is small."]}, "run_times": {"this_property": ["r²SCAN single point with electric field gradients (12 atoms, 1,323 k-points): 14 s on 16 vCPUs (AMD EPYC).", "r²SCAN single point with electric field gradients (12 atoms, 500 k-points): 30 s on 4 vCPUs (Intel Xeon).", "r²SCAN single point (12 atoms, 500 k-points): 41 s on 4 vCPUs (Intel Xeon).", "Together these used 8.5 vCPU-minutes."]}}